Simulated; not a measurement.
{"formula": "KLiYF5", "space_group": "P2_1/c", "property": "point defect", "of": {"defect": "interstitial Y"}, "method": {"name": "HSE06 supercell at one k-point, with the atoms held where r²SCAN left them after a search in PBEsol, and corrected for its size", "program": "VASP 6.6.1, with our DFT code for the band gap and the permittivities, and pydefect 0.10.1 for the correction"}, "notes": ["Charges from +3 to −3 were calculated, in a supercell of 96 atoms whose images lie 10.6 Å apart. There, at one mean-value k-point, away from Γ, VASP relaxed 17 defect structures with PBEsol, and then, with r²SCAN, the best at each charge that the defect held. A relaxation stops, often at its first step in the second functional, once it is predicted to gain under 4 meV more in the first or 8 meV in the second, and that gain is counted. One that runs out of steps may have up to 50 meV left. The size correction (after Kumagai and Oba) uses a static permittivity of 6.5 to 6.7 by axis.", "The remaining notes are on the crystal's structure and ground state.", "The gap of a halide in r²SCAN is typically 25 to 35% too narrow, by our tests."], "caution": "Some of these results are doubtful; see the notes after them.", "structure": {"cell": {"a": 6.447, "b": 11.697, "c": 6.269, "beta": 113.58}, "sites": [["K", "4e", 0.0551, 0.1508, 0.0408], ["Li", "4e", 0.4394, 0.745, 0.5391], ["Y", "4e", 0.3176, 0.5026, 0.18], ["F", "4e", 0.044, 0.5095, 0.8249], ["F", "4e", 0.276, 0.6966, 0.2218], ["F", "4e", 0.2908, 0.175, 0.7834], ["F", "4e", 0.3345, 0.5331, 0.549], ["F", "4e", 0.4619, 0.1058, 0.4627]], "relaxed_in": "r²SCAN", "starting_structure": "a measured one from the Crystallography Open Database"}, "values": {"host_band_gap_eV": 9.56, "stable_charges": [3, 2, 1, 0, -3], "transition_levels": [{"charges": "+3/+2", "above_valence_band_eV": 4.31, "below_conduction_band_eV": 5.26}, {"charges": "+2/+1", "above_valence_band_eV": 6.94, "below_conduction_band_eV": 2.63}, {"charges": "+1/0", "above_valence_band_eV": 8.19, "below_conduction_band_eV": 1.37}, {"charges": "0/-3", "above_valence_band_eV": 9.45, "below_conduction_band_eV": 0.11}]}, "ground_state": {"method": "r²SCAN", "program": "our DFT code", "energy_above_hull_meV_per_atom": 0, "magnetic_order": "none"}, "notes_on_the_results": {"notes": ["VASP then ran HSE06 on seven of the defect's structures and on the perfect cell, with the atoms held. Those are the states that were stable in r²SCAN or might become so, and the hybrid hasn't tested any other charge. The valence-band top is the perfect cell's highest level, moved by r²SCAN's step from its k-point to the true top, and the gap of 9.6 eV is HSE06's by our DFT code.", "As the Fermi level rises through the gap, the defect's charge goes from +3 to +2, then +1, then 0, then −3. (+3/+2) lies 4.31 eV above the valence-band top and 5.26 eV below the conduction-band bottom. (+2/+1) lies 6.94 eV above the valence-band top and 2.63 eV below the conduction-band bottom. (+1/0) lies 8.19 eV above the valence-band top and 1.37 eV below the conduction-band bottom. (0/−3) lies 9.45 eV above the valence-band top and 0.11 eV below the conduction-band bottom. It takes more than one electron at once (negative U), and there the charge −1 lies 1.04 eV higher and −2 lies 0.10 eV higher.", "Counting from the valence-band top, the study from r²SCAN's energies, in the same gap, has (+3/+2) at 4.24 eV; (+2/+1) at 6.87 eV; (+1/0) at 8.03 eV; (0/−3) at 9.36 eV.", "At a charge of +3, it has 6 F at 2.08 to 2.27 Å, and one Li atom has moved 1.3 Å away from it. At a charge of +2, with one unpaired electron and 73% of the atoms' spin on two Y, it has 6 F at 2.14 to 2.37 Å, and one Li atom has moved 2.7 Å away from it. At a charge of +1, it has 5 F at 2.16 to 2.28 Å, and one Li atom has moved 2.7 Å away from it. At a charge of 0, with one unpaired electron and 73% of the atoms' spin on two Y, it has 6 F at 2.23 to 2.72 Å, and one Li atom has moved 2.8 Å away from it. At a charge of −3, it has 4 F at 2.18 to 2.35 Å, and one K atom has moved 1.7 Å away from it.", "At a charge of −3 at least one starting structure didn't settle, or rearranged the whole cell, and is left out. That near the conduction-band bottom, and at so high a charge, (0/−3) may not lie in the gap at all, given the error of the correction for the cell's size.", "Each charge's spin was chosen at a k-point that splits degenerate levels, and in PBEsol unless another came close there, so a higher one may be the true one. Only its likeliest places were calculated, so a lower one may have been missed. At a charge of +2, +1 and 0 it has pushed one Li so far that it may have taken that atom's site, and left that atom as the interstitial. The two may then cost less apart. Only the nearest neighbours are listed, so longer bonds may be left out.", "In the study in r²SCAN, the last electron at a charge of −3 is bound hardly more deeply, if at all, than one that traps itself in the perfect crystal, which gains 0.84 eV with its self-interaction avoided. So it may belong or pass to the host, and that charge may not be stable. HSE06 often makes so wide a gap too narrow, by a few tenths of an eV or, in the widest, by over 2 eV, so levels may lie further from one edge or both than is given, and one just inside the true gap may be missed."], "on_the_method": {"known_error": "This sort of defect wasn't checked systematically, but donors' levels deeper than 0.1 eV were 0.3 eV from measured ones on average, and anion vacancies' 0.5 eV."}}, "run_times": {"this_property": ["Our DFT code, r²SCAN single point (32 atoms, 24 k-points): 24 s on 4 vCPUs (Intel Xeon).", "Our DFT code, HSE06 single point with band energies (32 atoms, 12 k-points, bands at 3 k-points): 2.0 min on 16 vCPUs (Intel Xeon).", "Our DFT code, r²SCAN single point with band energies (32 atoms, 48 k-points, bands at 4 k-points): 14 s on 16 vCPUs (Intel Xeon).", "Our DFT code, r²SCAN DFPT Γ-point phonons, permittivity and Born charges with their ground state (32 atoms, 24 k-points, further k-points of its own for the field's response): 87 s on 16 vCPUs (AMD EPYC).", "pydefect, finite-size charge corrections, 30 runs: 2 to 4 s each on 4 vCPUs, summing to 68 s.", "Its runs, timed or not, include those on the perfect crystal, and the semilocal search for the defect's structures."]}}